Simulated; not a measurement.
{"formula": "LaMg3Bi3", "space_group": "R-3", "property": "point defect", "of": {"defect": "interstitial La"}, "method": {"name": "DD-RSH-CAM supercell at one k-point, with the atoms held where r²SCAN+rVV10 left them after a search in PBEsol, and corrected for its size", "program": "VASP 6.6.1, with our DFT code for the band gap and the permittivities, our DFT code for the step to the valence-band top, and pydefect 0.10.1 for the correction", "known_error": "This sort of defect wasn't checked systematically, but donors' levels deeper than 0.1 eV were 0.4 eV from measured ones on average, and anion vacancies' 0.2 eV. Any check of this hybrid's levels against measurement, here or in the notes, used r²SCAN's step from the supercell's highest filled level to the valence-band top. None was repeated with the hybrid's own step, which is used here. That step is calculated in our DFT code, and is taken to be the same in VASP."}, "notes": ["Charges from +3 to −3 were calculated, in a supercell of 56 atoms whose images lie 12.2 Å apart. There, at one mean-value k-point, away from Γ, VASP relaxed 20 defect structures with PBEsol, and then, with r²SCAN+rVV10, the best at each charge that the defect held. A relaxation stops, often at its first step in the second functional, once it is predicted to gain under 4 meV more in the first or 8 meV in the second, and that gain is counted. One that runs out of steps may have up to 50 meV left. The size correction (after Kumagai and Oba) uses a static permittivity of 18 to 24 by axis.", "Each charge's spin was chosen at a k-point that splits degenerate levels, and in PBEsol unless another came close there, so a higher one may be the true one. Only its likeliest places were calculated, so a lower one may have been missed. Only the nearest neighbours are listed, so longer bonds may be left out.", "The remaining notes are on the crystal's structure and ground state.", "Without spin–orbit coupling, the gap in r²SCAN+rVV10 of a compound of Pb, Bi or Po can be far wider than the real one, as it is in PbTe and Bi₂Te₃.", "With spin–orbit coupling a gap in r²SCAN+rVV10 is usually too narrow, so it needn't be nearer the real one than the gap without."], "caution": "Some of these results are doubtful; see the notes after them.", "values": {"host_band_gap_eV": 0.94, "stable_charges": [3, 2, 1, 0], "transition_levels": [{"charges": "+3/+2", "above_valence_band_eV": null, "below_conduction_band_eV": null}, {"charges": "+2/+1", "above_valence_band_eV": null, "below_conduction_band_eV": null}, {"charges": "+1/0", "above_valence_band_eV": null, "below_conduction_band_eV": null}]}, "structure": {"cell": {"a": 8.25, "c": 22.95}, "sites": [["La", "6c", 0, 0, 0.1663], ["Mg", "18f", 0.0022, 0.3343, 0.6235], ["Bi", "18f", 0.0014, 0.3319, 0.42]], "relaxed_in": "r²SCAN+rVV10", "starting_structure": "a guess, made by putting other elements into another crystal's structure, and relaxing or resizing it with learned potentials"}, "ground_state": {"method": "r²SCAN+rVV10", "program": "our DFT code", "energy_above_hull_meV_per_atom": 0, "magnetic_order": "none"}, "notes_on_the_results": {"notes": ["VASP then ran DD-RSH-CAM on six of the defect's structures and on the perfect cell, with the atoms held. Those are the states that were stable in r²SCAN or might become so, with any other spin that lay lowest in PBEsol but that neither of the two could hold, and the hybrid hasn't tested any other charge. The valence-band top is the perfect cell's highest level, moved by DD-RSH-CAM's own step from its k-point to the true top, and the gap of 0.9 eV is DD-RSH-CAM's by our DFT code. These values leave out spin–orbit coupling, which narrows the ground state's gap by 0.48 eV. The step from the perfect cell's highest filled level to the valence-band top is 0.24 eV, by two DD-RSH-CAM runs in our DFT code on r²SCAN+rVV10's structures: the perfect supercell at its one k-point, and the crystal's own cell on a k-mesh. Having only one k-point shifts that level, usually downwards through the exact exchange, and counting the step from it cancels that error. DD-RSH-CAM's share of exact exchange falls from 100% at short range to 8% at long range, which is the inverse of the crystal's electronic permittivity, and is half way between at 0.4 Å.", "A carrier is widely spread in the hybrid. In so small a cell its exchange with itself and the size correction then make its level too deep, so that isn't settled.", "As the Fermi level rises through the gap, the defect's charge goes from +3 to +2, then +1, then 0. (+3/+2) isn't settled, and came out 0.52 eV above the valence-band top and 0.41 eV below the conduction-band bottom. (+2/+1) isn't settled, and came out 0.66 eV above the valence-band top and 0.28 eV below the conduction-band bottom. (+1/0) isn't settled, and came out 0.77 eV above the valence-band top and 0.16 eV below the conduction-band bottom. No negative state was found to be stable in the gap (though the crossing (0/−1) lies only 0.02 eV inside the conduction band).", "Counting from the valence-band top, the study from r²SCAN+rVV10's energies, in HSE06's gap of 1.0 eV, has (+3/+2) at 0.68 eV; (+2/+1) at 0.81 eV; (+1/0) at 0.94 eV. That puts (+3/+2) 0.37 eV, (+2/+1) 0.24 eV and (+1/0) 0.11 eV below HSE06's conduction-band bottom.", "At a charge of +3, it has 6 Bi at 3.32 Å and 2 Mg at 4.03 Å. At a charge of +2, with one unpaired electron, it has 6 Bi at 3.33 to 3.36 Å and 6 Mg at 4.01 to 4.05 Å. At a charge of +1, with two unpaired electrons, it has 6 Bi at 3.38 Å and 6 Mg at 4.01 Å. At a charge of 0, with three unpaired electrons, it has 6 Bi at 3.39 Å and 6 Mg at 4.01 Å.", "At a charge of +2, +1 and 0 a carrier has a wide orbital, which in so small a cell gains up to 0.12 eV too much by exchange with itself, so it may be bound that much less.", "Where La has a partly filled d or f shell, its levels are less sure, since its structures and spins come from semilocal functionals, and a hybrid too can misplace such a shell. Much of the conduction-band bottom lies on La, whose 4f levels r²SCAN+rVV10 misplaces, so the defect's levels are less sure than usual."]}, "run_times": {"this_property": ["Our DFT code, r²SCAN DFPT permittivity and Born charges with their ground state (14 atoms, 4×4×4 k-mesh, 6×6×6 k-mesh for the density and further k-points of its own for the field's response): 2.8 min on 16 vCPUs (AMD EPYC).", "Our DFT code, RPA@r²SCAN dielectric matrix at one q-point with its ground state (14 atoms, 1 k-point, 1,881 empty bands, 150 eV screening cutoff): 20 s on 16 vCPUs (AMD EPYC).", "Our DFT code, DD-RSH-CAM single point (14 atoms, 50 k-points): 1.9 min on 16 vCPUs (AMD EPYC).", "Our DFT code, DD-RSH-CAM's screened stand-in single point with band energies (14 atoms, 50 k-points, bands at 2 k-points): 5.2 min on 16 vCPUs (AMD EPYC).", "Our DFT code, r²SCAN single point, 2 runs (14 atoms): 7 s (25 k-points) and 18 s (98 k-points) on 4 vCPUs (AMD EPYC).", "Our DFT code, r²SCAN single point with band energies, 2 runs (14 atoms, 25 k-points): 8 s (bands at 32 k-points) and 15 s (bands at 44 k-points) on 16 vCPUs (AMD EPYC).", "Our DFT code, r²SCAN single point with band energies (14 atoms, 25 k-points, bands at 15 k-points): 11 s on 4 vCPUs (AMD EPYC).", "Our DFT code, HSE06 single point with band energies (14 atoms, 50 k-points, bands at 1 k-point): 2.5 min on 16 vCPUs (AMD EPYC).", "Our DFT code, r²SCAN single point with band energies (14 atoms, 50 k-points, bands at 4 k-points): 26 s on 4 vCPUs (Intel Xeon).", "Our DFT code, r²SCAN DFPT Γ-point phonons, permittivity and Born charges with their ground state (14 atoms, 4×4×4 k-mesh, 6×6×6 k-mesh for the density and further k-points of its own for the field's response): 3.4 min on 16 vCPUs (AMD EPYC).", "pydefect, finite-size charge corrections, 32 runs: 2 to 3 s each on 4 vCPUs, summing to 74 s.", "Our DFT code, DD-RSH-CAM single point of the perfect supercell for the step to the valence-band top (56 atoms, 1 k-point): 71 s on 16 vCPUs (Intel Xeon).", "Our DFT code, DD-RSH-CAM single point with band edges for the step to the valence-band top (14 atoms, 64 k-points): 78 s on 16 vCPUs (Intel Xeon).", "Its runs, timed or not, include those on the perfect crystal, and the semilocal search for the defect's structures."]}}